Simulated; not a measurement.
{"formula": "Ta", "space_group": "P-42_1m", "property": "shifts of the vibrations at Γ with pressure", "method": {"name": "harmonic modes at Γ, from force constants by perturbation theory in r²SCAN, in cells with 2% less and more volume, with the shape and atoms relaxed", "program": "The DFT code, with our own scripts for the modes and their slopes", "known_error": "In our only test on a metal, Sb, the slope was nearly twice the measured one, while in 14 insulators without moments, half of 62 measured slopes, all under 10 cm⁻¹ per GPa, were met within 0.4."}, "notes": ["A Grüneisen parameter is −d ln ν/d ln V, and a slope is that times the frequency over the bulk modulus, both at zero pressure and 0 K.", "A line whose frequency is imaginary or zero is given no shift.", "In our tests, two codes' Grüneisen parameters differed by up to 0.15 for lines above 170 cm⁻¹, and mostly by up to 0.4 for those from 90 to 150, and none under 90 was compared. For a line near 90 cm⁻¹ that pressure softens fast, they were −5.9 and −4.4.", "In our tests on 20 non-magnetic metals in r²SCAN, 1.5 times the k-points along each axis changed the highest line's Grüneisen parameter by 3% or less in 18, and by 10 and 14% in the other two.", "A negative frequency is an imaginary one.", "The k-points can move a metal's low modes far: in our tests a denser mesh raised one by half in one metal, and made a large imaginary one real in another.", "The values leave out spin–orbit coupling."], "caution": "Some of these results are doubtful; see the notes after them.", "values": {"highest_mode_slope_cm-1_per_GPa": 1.7, "highest_mode_gruneisen_parameter": 1.48, "least_gruneisen_parameter_of_modes_from_50_cm-1": null, "modes": [{"frequency_cm-1": -4, "symmetry": "A1", "allowed_in": "Raman", "gruneisen_parameter": null, "slope_cm-1_per_GPa": null}, {"frequency_cm-1": 52, "symmetry": "A2", "allowed_in": "neither Raman nor infrared", "gruneisen_parameter": null, "slope_cm-1_per_GPa": null}, {"frequency_cm-1": 55, "symmetry": "B1", "allowed_in": "Raman", "gruneisen_parameter": 1.6, "slope_cm-1_per_GPa": 0.4}, {"frequency_cm-1": 60, "symmetry": "E", "allowed_in": "Raman and infrared", "gruneisen_parameter": 1.1, "slope_cm-1_per_GPa": 0.3}, {"frequency_cm-1": 60, "symmetry": "B1", "allowed_in": "Raman", "gruneisen_parameter": 0.5, "slope_cm-1_per_GPa": 0.2}, {"frequency_cm-1": 67, "symmetry": "E", "allowed_in": "Raman and infrared", "gruneisen_parameter": 1.2, "slope_cm-1_per_GPa": 0.4}, {"frequency_cm-1": 71, "symmetry": "A1", "allowed_in": "Raman", "gruneisen_parameter": 0.7, "slope_cm-1_per_GPa": 0.2}, {"frequency_cm-1": 77, "symmetry": "E", "allowed_in": "Raman and infrared", "gruneisen_parameter": 1.5, "slope_cm-1_per_GPa": 0.6}, {"frequency_cm-1": 78, "symmetry": "B2", "allowed_in": "Raman and infrared", "gruneisen_parameter": 0.4, "slope_cm-1_per_GPa": 0.2}, {"frequency_cm-1": 80, "symmetry": "E", "allowed_in": "Raman and infrared", "gruneisen_parameter": 1.4, "slope_cm-1_per_GPa": 0.5}, {"frequency_cm-1": 85, "symmetry": "A1", "allowed_in": "Raman", "gruneisen_parameter": 1.1, "slope_cm-1_per_GPa": 0.4}, {"frequency_cm-1": 90, "symmetry": "E", "allowed_in": "Raman and infrared", "gruneisen_parameter": 1.7, "slope_cm-1_per_GPa": 0.8}, {"frequency_cm-1": 91, "symmetry": "B2", "allowed_in": "Raman and infrared", "gruneisen_parameter": 1.3, "slope_cm-1_per_GPa": 0.6}, {"frequency_cm-1": 96, "symmetry": "B2", "allowed_in": "Raman and infrared", "gruneisen_parameter": 1.4, "slope_cm-1_per_GPa": 0.7}, {"frequency_cm-1": 96, "symmetry": "E", "allowed_in": "Raman and infrared", "gruneisen_parameter": 1.0, "slope_cm-1_per_GPa": 0.5}, {"frequency_cm-1": 96, "symmetry": "A1", "allowed_in": "Raman", "gruneisen_parameter": 1.2, "slope_cm-1_per_GPa": 0.6}, {"frequency_cm-1": 99, "symmetry": "E", "allowed_in": "Raman and infrared", "gruneisen_parameter": 1.6, "slope_cm-1_per_GPa": 0.8}, {"frequency_cm-1": 99, "symmetry": "B1", "allowed_in": "Raman", "gruneisen_parameter": 1.2, "slope_cm-1_per_GPa": 0.6}, {"frequency_cm-1": 104, "symmetry": "A2", "allowed_in": "neither Raman nor infrared", "gruneisen_parameter": 1.3, "slope_cm-1_per_GPa": 0.7}, {"frequency_cm-1": 106, "symmetry": "B2", "allowed_in": "Raman and infrared", "gruneisen_parameter": 1.5, "slope_cm-1_per_GPa": 0.8}, {"frequency_cm-1": 110, "symmetry": "E", "allowed_in": "Raman and infrared", "gruneisen_parameter": 1.2, "slope_cm-1_per_GPa": 0.7}, {"frequency_cm-1": 112, "symmetry": "A2", "allowed_in": "neither Raman nor infrared", "gruneisen_parameter": 1.3, "slope_cm-1_per_GPa": 0.7}, {"frequency_cm-1": 113, "symmetry": "B1", "allowed_in": "Raman", "gruneisen_parameter": 0.8, "slope_cm-1_per_GPa": 0.5}, {"frequency_cm-1": 116, "symmetry": "A2", "allowed_in": "neither Raman nor infrared", "gruneisen_parameter": 1.3, "slope_cm-1_per_GPa": 0.7}, {"frequency_cm-1": 117, "symmetry": "E", "allowed_in": "Raman and infrared", "gruneisen_parameter": 1.2, "slope_cm-1_per_GPa": 0.7}, {"frequency_cm-1": 120, "symmetry": "B1", "allowed_in": "Raman", "gruneisen_parameter": 1.1, "slope_cm-1_per_GPa": 0.6}, {"frequency_cm-1": 122, "symmetry": "A1", "allowed_in": "Raman", "gruneisen_parameter": 2.1, "slope_cm-1_per_GPa": 1.2}, {"frequency_cm-1": 122, "symmetry": "E", "allowed_in": "Raman and infrared", "gruneisen_parameter": 1.4, "slope_cm-1_per_GPa": 0.8}, {"frequency_cm-1": 125, "symmetry": "A1", "allowed_in": "Raman", "gruneisen_parameter": 1.2, "slope_cm-1_per_GPa": 0.8}, {"frequency_cm-1": 126, "symmetry": "A2", "allowed_in": "neither Raman nor infrared", "gruneisen_parameter": 1.4, "slope_cm-1_per_GPa": 0.8}, {"frequency_cm-1": 128, "symmetry": "B2", "allowed_in": "Raman and infrared", "gruneisen_parameter": 1.6, "slope_cm-1_per_GPa": 1.0}, {"frequency_cm-1": 128, "symmetry": "E", "allowed_in": "Raman and infrared", "gruneisen_parameter": 1.2, "slope_cm-1_per_GPa": 0.8}, {"frequency_cm-1": 129, "symmetry": "B2", "allowed_in": "Raman and infrared", "gruneisen_parameter": 1.3, "slope_cm-1_per_GPa": 0.8}, {"frequency_cm-1": 132, "symmetry": "A2", "allowed_in": "neither Raman nor infrared", "gruneisen_parameter": 1.2, "slope_cm-1_per_GPa": 0.8}, {"frequency_cm-1": 134, "symmetry": "A1", "allowed_in": "Raman", "gruneisen_parameter": 1.2, "slope_cm-1_per_GPa": 0.8}, {"frequency_cm-1": 134, "symmetry": "E", "allowed_in": "Raman and infrared", "gruneisen_parameter": 1.5, "slope_cm-1_per_GPa": 1.0}, {"frequency_cm-1": 134, "symmetry": "B2", "allowed_in": "Raman and infrared", "gruneisen_parameter": 1.3, "slope_cm-1_per_GPa": 0.8}, {"frequency_cm-1": 141, "symmetry": "A1", "allowed_in": "Raman", "gruneisen_parameter": 1.7, "slope_cm-1_per_GPa": 1.2}, {"frequency_cm-1": 142, "symmetry": "B1", "allowed_in": "Raman", "gruneisen_parameter": 1.2, "slope_cm-1_per_GPa": 0.8}, {"frequency_cm-1": 143, "symmetry": "A2", "allowed_in": "neither Raman nor infrared", "gruneisen_parameter": 1.4, "slope_cm-1_per_GPa": 1.0}, {"frequency_cm-1": 144, "symmetry": "E", "allowed_in": "Raman and infrared", "gruneisen_parameter": 1.1, "slope_cm-1_per_GPa": 0.8}, {"frequency_cm-1": 144, "symmetry": "B1", "allowed_in": "Raman", "gruneisen_parameter": 1.2, "slope_cm-1_per_GPa": 0.9}, {"frequency_cm-1": 149, "symmetry": "E", "allowed_in": "Raman and infrared", "gruneisen_parameter": 1.2, "slope_cm-1_per_GPa": 0.9}, {"frequency_cm-1": 152, "symmetry": "E", "allowed_in": "Raman and infrared", "gruneisen_parameter": 1.4, "slope_cm-1_per_GPa": 1.1}, {"frequency_cm-1": 154, "symmetry": "E", "allowed_in": "Raman and infrared", "gruneisen_parameter": 1.4, "slope_cm-1_per_GPa": 1.1}, {"frequency_cm-1": 155, "symmetry": "B2", "allowed_in": "Raman and infrared", "gruneisen_parameter": 2.0, "slope_cm-1_per_GPa": 1.5}, {"frequency_cm-1": 155, "symmetry": "E", "allowed_in": "Raman and infrared", "gruneisen_parameter": 1.6, "slope_cm-1_per_GPa": 1.2}, {"frequency_cm-1": 156, "symmetry": "A2", "allowed_in": "neither Raman nor infrared", "gruneisen_parameter": 1.8, "slope_cm-1_per_GPa": 1.3}, {"frequency_cm-1": 157, "symmetry": "B2", "allowed_in": "Raman and infrared", "gruneisen_parameter": 1.3, "slope_cm-1_per_GPa": 1.0}, {"frequency_cm-1": 160, "symmetry": "A1", "allowed_in": "Raman", "gruneisen_parameter": 1.5, "slope_cm-1_per_GPa": 1.2}, {"frequency_cm-1": 161, "symmetry": "A1", "allowed_in": "Raman", "gruneisen_parameter": 2.0, "slope_cm-1_per_GPa": 1.6}, {"frequency_cm-1": 161, "symmetry": "E", "allowed_in": "Raman and infrared", "gruneisen_parameter": 1.8, "slope_cm-1_per_GPa": 1.4}, {"frequency_cm-1": 167, "symmetry": "A1", "allowed_in": "Raman", "gruneisen_parameter": 1.1, "slope_cm-1_per_GPa": 0.9}, {"frequency_cm-1": 168, "symmetry": "E", "allowed_in": "Raman and infrared", "gruneisen_parameter": 1.6, "slope_cm-1_per_GPa": 1.3}, {"frequency_cm-1": 169, "symmetry": "B1", "allowed_in": "Raman", "gruneisen_parameter": 1.9, "slope_cm-1_per_GPa": 1.5}, {"frequency_cm-1": 173, "symmetry": "B2", "allowed_in": "Raman and infrared", "gruneisen_parameter": 1.42, "slope_cm-1_per_GPa": 1.2}, {"frequency_cm-1": 185, "symmetry": "E", "allowed_in": "Raman and infrared", "gruneisen_parameter": 1.5, "slope_cm-1_per_GPa": 1.4}, {"frequency_cm-1": 191, "symmetry": "B2", "allowed_in": "Raman and infrared", "gruneisen_parameter": 1.46, "slope_cm-1_per_GPa": 1.4}, {"frequency_cm-1": 193, "symmetry": "A2", "allowed_in": "neither Raman nor infrared", "gruneisen_parameter": 1.62, "slope_cm-1_per_GPa": 1.5}, {"frequency_cm-1": 194, "symmetry": "B1", "allowed_in": "Raman", "gruneisen_parameter": 1.42, "slope_cm-1_per_GPa": 1.4}, {"frequency_cm-1": 196, "symmetry": "A1", "allowed_in": "Raman", "gruneisen_parameter": 1.47, "slope_cm-1_per_GPa": 1.4}, {"frequency_cm-1": 210, "symmetry": "E", "allowed_in": "Raman and infrared", "gruneisen_parameter": 1.49, "slope_cm-1_per_GPa": 1.5}, {"frequency_cm-1": 231, "symmetry": "B2", "allowed_in": "Raman and infrared", "gruneisen_parameter": 1.49, "slope_cm-1_per_GPa": 1.7}, {"frequency_cm-1": 233, "symmetry": "A1", "allowed_in": "Raman", "gruneisen_parameter": 1.5, "slope_cm-1_per_GPa": 1.7}, {"frequency_cm-1": 234, "symmetry": "E", "allowed_in": "Raman and infrared", "gruneisen_parameter": 1.48, "slope_cm-1_per_GPa": 1.7}], "bulk_modulus_GPa": 204, "percent_change_of_axes_for_1_percent_of_volume": {"a": 0.34, "c": 0.32}}, "measured": ["Measured on Ta (Im-3m): bulk modulus 197.8 GPa (polycrystal, ultrasonic interferometry with X-ray diffraction to 12 GPa).", "Measured on Ta (bcc, Im-3m): bulk modulus 196 GPa.", "Measured on Ta (phase not stated): bulk modulus 194 GPa (isothermal, K' fixed at ultrasonic value, high-pressure X-ray diffraction)."], "structure": {"cell": {"a": 10.212, "c": 5.303}, "sites": [["Ta", "2c", 0, 0.5, 0.2526], ["Ta", "4e", 0.1051, 0.6051, 0.7532], ["Ta", "4e", 0.3187, 0.8187, 0.0003], ["Ta", "4e", 0.3188, 0.8188, 0.4987], ["Ta", "8f", 0.0345, 0.8717, 0.7524], ["Ta", "8f", 0.0674, 0.7607, 0.2523]], "relaxed_in": "r²SCAN", "starting_structure": "a measured one from the Crystallography Open Database"}, "ground_state": {"method": "r²SCAN", "program": "dft", "energy_above_hull_meV_per_atom": 0, "magnetic_order": "none"}, "notes_on_the_results": {"notes": ["In frozen waves, with the same functional and other k-points, the mode nearest to the one at 4i cm⁻¹ lies at 11, so that frequency is doubtful.", "The line at 52 cm⁻¹ moves too unevenly on the two sides to have a single slope. Squeezing and stretching give Grüneisen parameters of 4.96 and −6.68. Any other figure for such a line is the mean of the two sides', and counts as no value.", "If it's really a metal, free electrons largely hide the infrared lines.", "The lowest frequency is too near zero to tell whether the crystal would distort, since for such a vibration a real one under 20 cm⁻¹ can't be told from an imaginary one.", "A separate calculation of its harmonic spectrum, by frozen waves, found no imaginary mode at its own wavevectors.", "The remaining notes are on the crystal's structure and ground state.", "The crystal's structure is within 0.1 Å of space group P4_2/mnm."]}, "run_times": {"this_property": ["r²SCAN relaxation in a fixed cell, 7 runs (30 atoms, 160 k-points): from 90 s (3 steps) to 4.3 min (8 steps) on 16 vCPUs (AMD EPYC), summing to 17 min.", "r²SCAN DFPT Γ-point phonons with their ground state, 3 runs (30 atoms, 160 k-points): 2.7 to 3.0 h each on 16 vCPUs (AMD EPYC), summing to 8.5 h.", "Together these used 141 vCPU-hours."]}}